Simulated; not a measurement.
{"film": "amorphous InGaZnO₄ of low density (5.53 g/cm³)", "defect": "one added H", "series": "Added H atoms in amorphous InGaZnO₄ of low density (5.53 g/cm³), from site to site", "method": "Plane-wave PAW DFT in our DFT code, at the one k-point (¼, ¼, ¼) and at the film's own fixed lattice. r²SCAN found the structures, with the middle of a smooth cutoff at 330 eV in the searches and then at 540 eV. HSE06, DD-PBE0 and HISS are single points at those structures, at 510 eV. DD-PBE0 has 1/ε∞ = 0.292 of exact exchange, by the film's calculated ε∞, and HISS is a double range-separated hybrid. An even number of electrons was relaxed without spin, and then tested for a lower magnetic state in r²SCAN, but in the hybrids only at saddles with a narrow gap. \"HSE06, relaxed\" is no single point, but has each structure converged again in HSE06. At each charge DFT relaxed starting structures about the site, and for a full shell that stayed there a learned potential proposed more. The lowest form at the site was taken, which needn't be the lowest in the cell. Where hops were searched, it then settled, step by step, into any lower minimum that it reaches with its electrons kept, either over less than 0.2 eV or, if that minimum is no hop away, by a way no higher than its lowest hop. Values are for the settled form unless they say otherwise. H was searched throughout one sphere, of radius 3.5 Å about an O, so its forms lie at different places. At +1 it's a hydroxyl. At −1 it was searched as H⁻ on metal, and separately as a hydroxyl beside two electrons that metals trap within 4.2 Å of the H, and a level takes the lower of those in each method unless it says otherwise. That second search mostly began by drawing two metals together as the O between them made way. It had no learned potential, hops or settling, so how fast its form arises is unknown, and charge 0 wasn't started from it. A hop moves an O or H by over 1.5 Å to another site, or changes what an H is bonded to. It keeps any trapped electrons at every minimum and saddle on its way, and in r²SCAN has a barrier back of at least 0.15 eV. Its barrier is r²SCAN's highest saddle over the start, with no zero-point energy or correction for images. Where it has several, those within 0.1 eV of that one were tested too, and some lower ones, as where its prefactor is large. Its rate adds the waiting time over any of them that lengthens the wait by a quarter or more in some method. An untested one may still be the slowest. A rate is along that one way, and counts no time in any minimum but the start. A hop's end may fall further. A single hop may be undone, so these aren't the activation energies of diffusion. Climbing-image nudged elastic bands (NEBs) ran towards the likeliest neighbouring minima. A saddle was sought at each hump, and any that converged was relaxed down both sides, until saddles, or NEBs with no hump, joined the two ends, or a few rounds had run. The lowest hops found are given, with each sort of end in turn. Rates are from harmonic transition-state theory with quantum modes and no thermal expansion, times Skodje and Truhlar's tunnelling factor for a parabolic barrier. A prefactor is one saddle's rate divided by exp(−barrier/kT), so it includes the zero-point energy, which the barrier leaves out. Every method's rate has r²SCAN's prefactor, in which any other mode within 15 cm⁻¹ of zero counts as 15. The modes are the whole cell's, at the lower cutoff. Structures and charges are r²SCAN's. In, Ga and Zn count as bonded to O within 2.65, 2.35 and 2.5 Å, and to H within 2.45, 2.2 and 2.25. A bond to O is broken or made if it passes that by 0.15 Å on both sides. Coordinates are in Å from the O, the vacant site, the H or the middle of two H.", "film's_making": "The film is modelled by 8 cubic, periodic and stoichiometric cells of 168 atoms, with no surface and no hydrogen of their own. A learned potential cooled each from a melt, at 10 K/ps from 1,900 to 700 K, in a swollen box that it then released, which left it less dense, with wider voids. r²SCAN relaxed the cells to zero pressure, though a cube keeps a shear stress of about 1 GPa, and aged them: it put a vacancy (neutral, and +2) or a proton at each O, or a hydride beside each metal atom, relaxed, undid that and relaxed again, and kept any form that was over 0.04 eV lower with no O–O or metal–metal bond. A wider search can still find lower ones. A sputtered or ALD film isn't made so, and its structure may differ.", "known_errors": "At 34 sites r²SCAN's search was repeated with twice the effort and another seed. Of their 50 lowest barriers, 37 stayed within 0.05 eV. The rest moved by a median of 24%, and three several-fold, mostly as the defect began in another form. At the full cutoff and with opposite finite differences, 12 hops' r²SCAN prefactors moved by 0.08 of a decade (root mean square; 20%), but the harmonic approximation itself wasn't tested. Converged again in cells eight times as large, in r²SCAN at the lower cutoff, 61 barriers moved by 0.10 eV (root mean square; 12% of their mean), and most where the defect rearranges the film widely. Nine more had saddles whose filled level lay over r²SCAN's conduction edge or within 0.3 eV of it, and at least four of those ionised. Even with their electrons kept at the defect, the nine fell by 25% on average (17% in HSE06 at those structures), and two by over 75%. At the same structures, 31 r²SCAN barriers differed in VASP by 0.05 eV (root mean square; 6%). Against the RPA at the same structures, 36 barriers of defects with H were on average 12% lower in r²SCAN, and 7 to 8% in HSE06 and DD-PBE0, while HISS's scattered by 12%. For 24 of bare vacancies, the root mean square difference was 5% in HSE06 and DD-PBE0, 10% in r²SCAN and 14% in HISS. ", "lab_check": "We found no measurement of single hops in a film, or of H⁻'s, so only H⁺'s long-range diffusion was tested. For H⁺ in crystalline In₂O₃, HSE06's diffusivity at 450 °C was 6 times the measured one, within our bar of 30 times, but its activation energy was 44% (0.21 eV) too high, which misses our bar of 25%. In amorphous InGaZnO₄, HSE06's diffusivity (a geometric mean of eight cells) was off from four measured ones by a factor of 12 (from the logarithms' root mean square), within the bar of 30, being about 12 times too low at 100 °C and 19 times too high at 400. Its activation energy was 54% (0.44 eV) over the slope through those four, which misses the bar of 25%, and the other methods' were 46 to 68% over. The search was widened after the first comparison, in which HSE06 had a factor of 14 and 61%. The four are from one study, by way of a later paper's figure, of films rich in H whose ratio we took to be 1:1:1, and don't lie on one line: deuterium's slope up to 200 °C is 0.89 eV, and H's from 300 °C is 1.29. In crystalline ZnO, where we set no bar as measured slopes disagree, HSE06's diffusivity at 300 °C was about 85 times two measured ones, which traps may lower. Models of films' anneals and transistors' drift that were built on like calculations have missed their tests against measurements.", "cell": {"atoms": "In24 Ga24 Zn24 O96", "side_Å": 12.94, "film's_density_g/cm³": 5.53}, "site": "cell 2, site 153, an O that was chosen at random, apart from its cell's others", "charges": [{"charge": "+1", "start": {"hydrogen_is": "a hydroxyl", "hydrogen": [{"nearest_O_Å": 0.976, "next_O_Å": 2.21, "between_those_O_Å": 3.13, "nearest_O's_metals": "Ga at 1.88 Å (4 O), Zn at 2.09 Å (4 O), Zn at 2.12 Å (5 O)", "Bader_charge_e": 0.61}]}, "search": "18 relaxations at neighbouring places, 41 NEBs and 52 saddles", "hops": [{"hop": "the proton moves to another O", "saddles_on_the_way": 1, "H_moves_Å": [1.06], "film's_change": {"furthest_move": "O by 0.27 Å", "bonds_broken": "1 In–O"}, "saddle": {"its_unstable_mode_moves_most": "H", "hydrogen": [{"nearest_O_Å": 1.23, "next_O_Å": 1.28, "between_those_O_Å": 2.51, "nearest_O's_metals": "Ga at 1.88 Å (4 O), Ga at 1.98 Å (4 O)", "Bader_charge_e": 0.62}], "atoms_within_3.5_Å_of_the_moving_H_xyz": "H 0.00 0.00 0.00; O 0.58 -0.89 0.62; O -0.62 0.96 -0.57; Ga -0.56 2.18 0.81; Ga 2.40 -0.78 0.14; O 1.16 1.95 1.49; Ga 0.09 -1.04 2.53; Zn -2.38 0.47 -1.45; O -1.71 -1.18 2.00; In -1.48 -2.55 0.14; O 2.74 0.34 -1.24; O -2.32 -1.42 -1.37; Zn -0.22 2.16 -2.27; O -1.98 1.92 1.90", "imaginary_wavenumber_cm⁻¹": 1064}, "end": {"hydrogen_is": "a hydroxyl", "hydrogen": [{"nearest_O_Å": 0.998, "next_O_Å": 1.88, "between_those_O_Å": 2.88, "nearest_O's_metals": "Ga at 1.90 Å (4 O), Ga at 2.02 Å (4 O)", "Bader_charge_e": 0.63}]}, "end_over_the_start_eV": {"r²SCAN": 0.22, "HSE06": 0.18, "DD-PBE0": 0.17, "HISS": 0.15, "HSE06, relaxed": 0.16}, "barrier_eV": {"r²SCAN": 0.4, "HSE06": 0.41, "DD-PBE0": 0.44, "HISS": 0.49, "HSE06, relaxed": 0.41}, "barrier's_range_across_methods": {"eV": 0.09, "percent_of_their_mean": 20}, "zero-point_change_eV": -0.12, "rates": {"100 °C": {"prefactor_THz": 130.0, "log10_of_the_rate_per_second": {"r²SCAN": 8.7, "HSE06": 8.5, "DD-PBE0": 8.2, "HISS": 7.5, "HSE06, relaxed": 8.6}, "range_in_decades": 1.2, "H's_rate_over_D's": 4.2}, "250 °C": {"prefactor_THz": 36.0, "log10_of_the_rate_per_second": {"r²SCAN": 9.7, "HSE06": 9.6, "DD-PBE0": 9.4, "HISS": 8.9, "HSE06, relaxed": 9.6}, "range_in_decades": 0.8, "H's_rate_over_D's": 2.9}, "400 °C": {"prefactor_THz": 19.0, "log10_of_the_rate_per_second": {"r²SCAN": 10.3, "HSE06": 10.2, "DD-PBE0": 10.0, "HISS": 9.6, "HSE06, relaxed": 10.2}, "range_in_decades": 0.6, "H's_rate_over_D's": 2.4}}}, {"hop": "the proton moves to another O", "saddles_on_the_way": 2, "H_moves_Å": [2.84], "film's_change": {"furthest_move": "O by 0.49 Å", "bonds_broken": "1 Ga–O"}, "saddle": {"its_unstable_mode_moves_most": "H", "hydrogen": [{"nearest_O_Å": 1.155, "next_O_Å": 1.37, "between_those_O_Å": 2.52, "nearest_O's_metals": "Ga at 1.92 Å (4 O), Ga at 1.93 Å (4 O), Zn at 2.17 Å (4 O)", "Bader_charge_e": 0.63}], "atoms_within_3.5_Å_of_the_moving_H_xyz": "H 0.00 0.00 0.00; O 0.46 -1.06 0.04; O -0.38 1.30 -0.22; Zn 2.37 -0.05 0.27; Ga 0.11 -1.73 -1.73; Zn -2.28 0.62 -1.10; Ga 0.74 2.08 -1.47; O -1.20 -0.58 -2.29; O 1.80 0.99 1.76; Ga 0.28 -2.37 1.43; In 0.02 2.10 1.84; O 2.27 1.07 -1.26; O -0.90 0.33 2.69; O -2.80 -0.40 0.47; Ga -2.61 0.53 1.96", "imaginary_wavenumber_cm⁻¹": 717}, "end": {"hydrogen_is": "a hydroxyl", "hydrogen": [{"nearest_O_Å": 0.988, "next_O_Å": 1.9, "between_those_O_Å": 2.88, "nearest_O's_metals": "Ga at 1.89 Å (4 O), In at 2.32 Å (6 O), Zn at 2.37 Å (5 O)", "Bader_charge_e": 0.61}]}, "end_over_the_start_eV": {"r²SCAN": 0.43, "HSE06": 0.39, "DD-PBE0": 0.38, "HISS": 0.34, "HSE06, relaxed": 0.39}, "barrier_eV": {"r²SCAN": 0.89, "HSE06": 0.92, "DD-PBE0": 0.94, "HISS": 0.98, "HSE06, relaxed": 0.91}, "barrier's_range_across_methods": {"eV": 0.09, "percent_of_their_mean": 10}, "zero-point_change_eV": -0.11, "rates": {"100 °C": {"prefactor_THz": 280.0, "log10_of_the_rate_per_second": {"r²SCAN": 2.5, "HSE06": 2.0, "DD-PBE0": 1.8, "HISS": 1.2, "HSE06, relaxed": 2.1}, "range_in_decades": 1.3, "H's_rate_over_D's": 3.9}, "250 °C": {"prefactor_THz": 98.0, "log10_of_the_rate_per_second": {"r²SCAN": 5.5, "HSE06": 5.1, "DD-PBE0": 4.9, "HISS": 4.5, "HSE06, relaxed": 5.2}, "range_in_decades": 0.9, "H's_rate_over_D's": 2.7}, "400 °C": {"prefactor_THz": 55.0, "log10_of_the_rate_per_second": {"r²SCAN": 7.1, "HSE06": 6.9, "DD-PBE0": 6.7, "HISS": 6.4, "HSE06, relaxed": 6.9}, "range_in_decades": 0.7, "H's_rate_over_D's": 2.2}}}, {"hop": "the proton moves to another O", "saddles_on_the_way": 1, "H_moves_Å": [1.78], "film's_change": {"furthest_move": "O by 0.67 Å", "move_over_0.5_Å": "2 O and 1 Zn", "bonds_broken": "2 Ga–O and 1 Zn–O", "bonds_made": "2 Zn–O"}, "saddle": {"its_unstable_mode_moves_most": "H", "hydrogen": [{"nearest_O_Å": 1.22, "next_O_Å": 1.31, "between_those_O_Å": 2.52, "nearest_O's_metals": "Ga at 1.84 Å (4 O), Zn at 2.01 Å (4 O), Zn at 2.20 Å (5 O)", "Bader_charge_e": 0.6}], "atoms_within_3.5_Å_of_the_moving_H_xyz": "H 0.00 0.00 0.00; O 0.12 0.85 -0.87; O -0.31 -0.79 1.00; Ga 0.40 2.17 0.38; Zn -1.50 0.31 -1.94; O -1.02 1.97 1.47; Zn -1.82 0.23 1.97; In -0.46 -2.64 -0.33; Ga 1.30 -1.30 2.03; O -1.31 -1.57 -1.90; O 2.16 -1.78 0.47; O 2.12 1.85 1.04; Zn 0.72 1.90 -2.70", "imaginary_wavenumber_cm⁻¹": 1132}, "end": {"hydrogen_is": "a hydroxyl", "hydrogen": [{"nearest_O_Å": 0.98, "next_O_Å": 2.1, "between_those_O_Å": 3.07, "nearest_O's_metals": "Ga at 2.03 Å (4 O), Zn at 2.07 Å (4 O), In at 2.43 Å (5 O)", "Bader_charge_e": 0.59}]}, "end_over_the_start_eV": {"r²SCAN": 0.37, "HSE06": 0.31, "DD-PBE0": 0.28, "HISS": 0.22, "HSE06, relaxed": 0.29}, "barrier_eV": {"r²SCAN": 0.89, "HSE06": 0.88, "DD-PBE0": 0.9, "HISS": 0.95, "HSE06, relaxed": 0.87}, "barrier's_range_across_methods": {"eV": 0.08, "percent_of_their_mean": 9}, "zero-point_change_eV": -0.15, "rates": {"100 °C": {"prefactor_THz": 13000.0, "log10_of_the_rate_per_second": {"r²SCAN": 4.1, "HSE06": 4.2, "DD-PBE0": 4.0, "HISS": 3.2, "HSE06, relaxed": 4.3}, "range_in_decades": 1.1, "H's_rate_over_D's": 6.3}, "250 °C": {"prefactor_THz": 2800.0, "log10_of_the_rate_per_second": {"r²SCAN": 6.9, "HSE06": 7.0, "DD-PBE0": 6.8, "HISS": 6.3, "HSE06, relaxed": 7.0}, "range_in_decades": 0.8, "H's_rate_over_D's": 3.4}, "400 °C": {"prefactor_THz": 1300.0, "log10_of_the_rate_per_second": {"r²SCAN": 8.5, "HSE06": 8.5, "DD-PBE0": 8.4, "HISS": 8.0, "HSE06, relaxed": 8.6}, "range_in_decades": 0.6, "H's_rate_over_D's": 2.6}}, "notes": ["Its prefactor is unusually large, as the modes are much softer at the saddle. The harmonic rate may be too high."]}]}, {"charge": "−1", "start": {"hydrogen_is": "H on metal", "hydrogen": [{"nearest_O_Å": 2.346, "its_metals": "Zn at 1.67 Å (5 O), Ga at 1.80 Å (4 O), Zn at 2.19 Å (4 O)", "Bader_charge_e": -0.48}]}, "search": "22 relaxations at neighbouring places, 18 NEBs and 21 saddles", "ionising": "It can give electrons to the conduction band, as it becomes a hydroxyl. In r²SCAN the lowest such way found has its top 1.13 eV over the start. That is only an upper bound, and has no rate, since the band lies well over its true edge at this k-point.", "hops": [{"hop": "H moves among the metals", "saddles_on_the_way": 1, "H_moves_Å": [2.73], "film's_change": {"furthest_move": "O by 1.06 Å", "move_over_0.5_Å": "1 O and 1 Zn", "bonds_broken": "3 Zn–O", "bonds_made": "1 Zn–O"}, "saddle": {"its_unstable_mode_moves_most": "H", "hydrogen": [{"nearest_O_Å": 2.267, "its_metals": "Zn at 1.85 Å (4 O), Zn at 1.85 Å (5 O)", "Bader_charge_e": -0.45}], "atoms_within_3.5_Å_of_the_moving_H_xyz": "H 0.00 0.00 0.00; Zn -0.56 -1.74 -0.24; Zn -1.06 0.88 -1.24; O -2.23 -0.39 0.11; O 0.44 0.12 -2.32; Zn -1.56 0.01 1.82; O 2.38 0.22 0.21; O -0.09 1.23 2.08; Ga 1.89 -0.53 -1.41; Ga 1.48 1.57 1.13; O 1.29 -2.27 -0.60; O 0.72 -1.65 2.69; O -1.60 -2.15 -2.00; O 1.34 3.11 0.16; Zn 1.97 -2.39 1.51", "imaginary_wavenumber_cm⁻¹": 201}, "end": {"hydrogen_is": "H on metal", "hydrogen": [{"nearest_O_Å": 2.468, "its_metals": "Zn at 1.59 Å (3 O), Zn at 1.68 Å (4 O)", "Bader_charge_e": -0.41}]}, "end_over_the_start_eV": {"r²SCAN": 0.42, "HSE06": 0.47, "DD-PBE0": 0.49, "HISS": 0.5, "HSE06, relaxed": 0.45}, "barrier_eV": {"r²SCAN": 1.04, "HSE06": 1.03, "DD-PBE0": 1.05, "HISS": 1.11, "HSE06, relaxed": 1.03}, "barrier's_range_across_methods": {"eV": 0.09, "percent_of_their_mean": 8}, "zero-point_change_eV": -0.05, "rates": {"100 °C": {"prefactor_THz": 120.0, "log10_of_the_rate_per_second": {"r²SCAN": 0.0, "HSE06": 0.1, "DD-PBE0": -0.1, "HISS": -1.0, "HSE06, relaxed": 0.2}, "range_in_decades": 1.2, "H's_rate_over_D's": 1.4}, "250 °C": {"prefactor_THz": 89.0, "log10_of_the_rate_per_second": {"r²SCAN": 3.9, "HSE06": 4.0, "DD-PBE0": 3.9, "HISS": 3.2, "HSE06, relaxed": 4.1}, "range_in_decades": 0.8, "H's_rate_over_D's": 1.2}, "400 °C": {"prefactor_THz": 78.0, "log10_of_the_rate_per_second": {"r²SCAN": 6.1, "HSE06": 6.2, "DD-PBE0": 6.0, "HISS": 5.5, "HSE06, relaxed": 6.2}, "range_in_decades": 0.7, "H's_rate_over_D's": 1.2}}}, {"hop": "H moves among the metals", "saddles_on_the_way": 1, "H_moves_Å": [4.89], "film's_change": {"furthest_move": "Ga by 1.02 Å", "move_over_0.5_Å": "1 Ga, 1 In, 1 Zn and 1 O", "bonds_broken": "2 In–O and 1 Ga–O", "bonds_made": "1 In–O and 1 Zn–O"}, "saddle": {"its_unstable_mode_moves_most": "H", "hydrogen": [{"nearest_O_Å": 2.2, "its_metals": "Zn at 1.55 Å (3 O), Zn at 1.81 Å (5 O)", "Bader_charge_e": -0.39}], "atoms_within_3.5_Å_of_the_moving_H_xyz": "H 0.00 0.00 0.00; Zn 1.27 0.67 0.59; Zn -1.50 -0.72 0.71; O -1.87 1.15 -0.16; O -0.24 -2.29 0.40; O 2.45 -0.87 0.09; Ga -1.46 1.83 -1.76; O 1.01 1.20 2.54; Ga 1.50 -2.54 0.90; O 2.12 2.29 -0.02; O -2.82 -1.47 -0.72; Ga -2.00 2.37 1.21; O -0.28 1.46 -3.10", "imaginary_wavenumber_cm⁻¹": 118}, "end": {"hydrogen_is": "H on metal", "hydrogen": [{"nearest_O_Å": 2.341, "its_metals": "Ga at 1.55 Å (3 O)", "Bader_charge_e": -0.4}]}, "end_over_the_start_eV": {"r²SCAN": -0.07, "HSE06": -0.06, "DD-PBE0": -0.05, "HISS": -0.07, "HSE06, relaxed": -0.06}, "barrier_eV": {"r²SCAN": 1.08, "HSE06": 1.04, "DD-PBE0": 1.03, "HISS": 0.99, "HSE06, relaxed": 1.04}, "barrier's_range_across_methods": {"eV": 0.09, "percent_of_their_mean": 8}, "zero-point_change_eV": 0.03, "rates": {"100 °C": {"prefactor_THz": 2.0, "log10_of_the_rate_per_second": {"r²SCAN": -2.2, "HSE06": -1.8, "DD-PBE0": -1.6, "HISS": -1.1, "HSE06, relaxed": -1.7}, "range_in_decades": 1.2, "H's_rate_over_D's": 1.0}, "250 °C": {"prefactor_THz": 2.5, "log10_of_the_rate_per_second": {"r²SCAN": 2.0, "HSE06": 2.3, "DD-PBE0": 2.5, "HISS": 2.9, "HSE06, relaxed": 2.4}, "range_in_decades": 0.8, "H's_rate_over_D's": 1.0}, "400 °C": {"prefactor_THz": 2.8, "log10_of_the_rate_per_second": {"r²SCAN": 4.4, "HSE06": 4.6, "DD-PBE0": 4.7, "HISS": 5.0, "HSE06, relaxed": 4.7}, "range_in_decades": 0.7, "H's_rate_over_D's": 1.0}}}]}], "note_on_the_runs": "A run of rough relaxations has up to four, with the time of all and the steps of the longest.", "run_times": ["rough r²SCAN relaxations of a search, in our DFT code, 11 runs (169 atoms): 121 to 716 s each on 8 vCPUs (AMD EPYC).", "rough r²SCAN bands, with their saddles and descents, in our DFT code, 59 runs (169 atoms): 101 to 1,943 s each on 8 vCPUs (AMD EPYC, Intel Xeon).", "r²SCAN saddle search and single point, in our DFT code, 6 runs (169 atoms): 271 to 1,151 s each on 8 vCPUs (AMD EPYC).", "single points in HSE06, DD-PBE0, HISS, with the search for lower states, in our DFT code, 10 runs (169 atoms): 37 to 57 s each on one H200.", "HSE06 saddle search and single point, in our DFT code, 5 runs (169 atoms): 27 to 41 s each on one H200.", "r²SCAN relaxation and single point, in our DFT code, 5 runs (169 atoms): 230 to 304 s each on 8 vCPUs (AMD EPYC).", "HSE06 relaxation and single point, in our DFT code, 5 runs (169 atoms): 20 to 26 s each on one H200.", "the whole cell's rough r²SCAN force constants, by finite differences, in our DFT code, 6 runs (169 atoms): 162 to 189 s each on one H200.", "the whole cell's rough r²SCAN force constants, by finite differences, in our DFT code (169 atoms): 194 s on one H100."]}